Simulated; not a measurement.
{"formula": "SrCa2PbBr8", "space_group": "P2/m", "property": "refractive index and optical absorption", "method": {"name": "r²SCAN with spin–orbit coupling, by independent particles, with the shift that would give HSE06's gap without the coupling, and without excitons, local fields or phonons", "program": "dft", "known_error": "In our tests it missed 15 measured gaps of compounds of Tl, Pb or Bi by 0.4 eV on average, mostly too low, and eight refractive indices were 4% too high."}, "notes": ["Each transition is smeared by 0.1 eV, which limits how well an onset is placed.", "In our tests on five halides of Tl or Pb, HSE06's gap with the coupling was 0.4 to 1.0 eV narrower than the measured one.", "The remaining notes are on the crystal's structure and ground state.", "Without spin–orbit coupling, the gap in r²SCAN+rVV10 of a halide of Tl or Pb is typically about 10% too narrow.", "With spin–orbit coupling a gap in r²SCAN+rVV10 is usually too narrow, so it needn't be nearer the real one than the gap without."], "values": {"refractive_index_at_long_wavelengths": 1.88, "electronic_permittivity": 3.55, "refractive_index_at_589_nm": 1.95, "refractive_index_at_589_nm_by_polarisation": {"at 29° from c": 1.93, "at 29° from a": 1.94, "along b": 1.96}, "birefringence_at_long_wavelengths": 0.026, "birefringence_at_589_nm": 0.027, "abbe_number": 19, "onset_of_direct_absorption_at_1_per_μm_eV": 3.9, "onset_above_band_gap_eV": 0.07, "onset_of_direct_absorption_at_10_per_μm_eV": 4.01, "direct_absorption_at_589_nm_per_μm": 0, "efficiency_of_an_ideal_solar_cell_0.5_μm_thick_by_direct_absorption_percent": 0.1}, "structure": {"cell": {"a": 6.648, "b": 8.827, "c": 7.019, "beta": 89.93}, "sites": [["Sr", "1a", 0, 0, 0], ["Ca", "2l", 0.5, 0.2506, 0.5], ["Pb", "1b", 0, 0.5, 0], ["Br", "2m", 0.2618, 0, 0.3551], ["Br", "2n", 0.2593, 0.5, 0.3555], ["Br", "4o", 0.2587, 0.2507, 0.8418]], "relaxed_in": "r²SCAN+rVV10", "starting_structure": "a calculated one from the Alexandria database"}, "ground_state": {"method": "r²SCAN+rVV10", "program": "dft", "energy_above_hull_meV_per_atom": 32, "magnetic_order": "none"}, "notes_on_the_results": {"notes": ["Every transition is moved up by 0.48 eV, which without the coupling would make the least direct gap 4.70 eV, as in HSE06. The coupling narrows r²SCAN's least direct gap by 0.80 eV, to 3.42 eV, which the shift makes 3.90 eV. It narrows r²SCAN's band gap by 0.85 eV, and the same change turns the 4.68 eV in HSE06 into 3.83 eV.", "All polarisations reach 1 per μm together, at 3.90 eV.", "Up to 11 eV, the mean ε₂, smoothed by 0.1 eV, has peaks of 2.0 at 4.2 eV, 2.8 at 5.5 eV and 5.2 at 7.0 eV.", "Without the coupling, by the same functional and shift, absorption would reach 1 per μm at 4.70 eV, which is 0.02 eV above its band gap of 4.68 eV; the spread between polarisations would be 0.23 eV; the index at 589 nm would be 1.92; the Abbe number would be 23.7; a film's efficiency would be 0.0%."]}, "run_times": {"this_property": ["r²SCAN single point, 2 runs (12 atoms): 9 s (24 k-points) and 25 s (96 k-points) on 4 vCPUs (Intel Xeon).", "r²SCAN single point with band energies (12 atoms, 24 k-points, bands at 69 k-points): 10 s on 16 vCPUs (Intel Xeon).", "r²SCAN single point with band energies (12 atoms, 24 k-points, bands at 31 k-points): 22 s on 4 vCPUs (Intel Xeon).", "HSE06 single point with band energies (12 atoms, 16 k-points, bands at 6 k-points): 19 s on 16 vCPUs (Intel Xeon).", "r²SCAN+SOC single point with band energies (12 atoms, 24 k-points, with a search for the band edges over many further k-points): 19 s on 16 vCPUs (Intel Xeon).", "r²SCAN+SOC single point with independent-particle optics (12 atoms, 72 k-points, 576-point k-mesh for the optics, 272 bands): 13 min on 16 vCPUs (AMD EPYC).", "r²SCAN single point with independent-particle optics (12 atoms, 72 k-points, 576-point k-mesh for the optics, 136 bands): 60 s on 16 vCPUs (Intel Xeon).", "r²SCAN single point with independent-particle optics (12 atoms, 48 k-points, 24-point k-mesh for the optics, 136 bands, k·p interpolation between the k-points): 2.3 min on 4 vCPUs (Intel Xeon).", "Together these used 4.1 vCPU-hours."]}}